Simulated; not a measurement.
{"formula": "Ba2MgAu4Al3", "space_group": "P-4m2", "property": "electric field gradients and quadrupole couplings", "method": {"name": "r²SCAN", "program": "dft", "known_error": "These runs use's own PAW data, which differ from the ground state's."}, "notes": ["The gradients are for atoms at rest. Vzz is the tensor's principal value of largest size. A coupling is the size of eQVzz/h, for the isotope's tabulated quadrupole moment Q (Stone, IAEA, INDC(NDS)-0833, 2021). A site's number counts its element's sites in the structure's order.", "Spin–orbit coupling is left out, which can move the gradients at and beside Au. In our tests it moved some heavy elements' by next to nothing, and Bi's in Bi₂Se₃ by over half.", "At Ba, Mg, Al1 and Al2, a coarser mesh of k-points may change the gradient by up to a quarter, or by 0.04 × 10²¹ V/m² where it is small."], "structure": {"cell": {"a": 4.717, "c": 10.461}, "sites": [["Ba", "2g", 0, 0.5, 0.2545], ["Mg", "1a", 0, 0, 0], ["Au", "1c", 0.5, 0.5, 0.5], ["Au", "1d", 0, 0, 0.5], ["Au", "2g", 0, 0.5, 0.8687], ["Al", "1b", 0.5, 0.5, 0], ["Al", "2g", 0, 0.5, 0.6158]], "relaxed_in": "r²SCAN", "starting_structure": "a calculated one from the Alexandria database"}, "values": {"sites": {"Ba": {"Vzz_1e21_V_per_m2": -3.92, "asymmetry": 0.2, "isotope": "137Ba", "quadrupole_coupling_size_MHz": 22.4, "highest_NQR_line_MHz": 11.3}, "Mg": {"Vzz_1e21_V_per_m2": 1.84, "asymmetry": 0.0, "isotope": "25Mg", "quadrupole_coupling_size_MHz": 8.84, "highest_NQR_line_MHz": 2.65}, "Au1": {"Vzz_1e21_V_per_m2": 16.7, "asymmetry": 0.0, "Vzz_axis": "along c", "isotope": "197Au", "quadrupole_coupling_size_MHz": 220, "highest_NQR_line_MHz": 110}, "Au2": {"Vzz_1e21_V_per_m2": 11.4, "asymmetry": 0.0, "Vzz_axis": "along c", "isotope": "197Au", "quadrupole_coupling_size_MHz": 151, "highest_NQR_line_MHz": 75.7}, "Au3": {"Vzz_1e21_V_per_m2": 22.0, "asymmetry": 0.38, "Vzz_axis": "at right angles to c", "isotope": "197Au", "quadrupole_coupling_size_MHz": 291, "highest_NQR_line_MHz": 149}, "Al1": {"Vzz_1e21_V_per_m2": 0.55, "asymmetry": 0.0, "isotope": "27Al", "quadrupole_coupling_size_MHz": 1.94, "highest_NQR_line_MHz": 0.582}, "Al2": {"Vzz_1e21_V_per_m2": -0.45, "asymmetry": 0.21, "isotope": "27Al", "quadrupole_coupling_size_MHz": 1.6, "highest_NQR_line_MHz": 0.475}}}, "ground_state": {"method": "r²SCAN", "program": "dft", "energy_above_hull_meV_per_atom": 43, "magnetic_order": "none"}, "notes_on_the_results": {"notes": ["By Löwdin's projections in the DFT code, Au1's d orbitals hold 9.62 electrons, and dxy + dx²−y² − (dxz + dyz)/2 − dz² is −0.02, with z along the axis of Vzz; Au2's d orbitals hold 9.62 electrons, and dxy + dx²−y² − (dxz + dyz)/2 − dz² is −0.01, with z along the axis of Vzz; Au3's d orbitals hold 9.66 electrons, and dxy + dx²−y² − (dxz + dyz)/2 − dz² is −0.04, with z along the axis of Vzz. These counts move charge from anions to cations, so they compare only between sites with like neighbours, and to about 0.03 electron. A positive imbalance makes Vzz more positive, but uneven p orbitals, which aren't counted, often outweigh it.", "The gradient at Au1, Au2 and Au3 is less sure than the known error says. Those of linear gold(I) were 11 to 38% too small, and those of square-planar gold(III) up to 1.9 mm/s off, most of all where the measured one is near zero."]}, "run_times": {"this_property": ["r²SCAN single point with electric field gradients (10 atoms, 1,690 k-points): 2.8 min on 4 vCPUs (Intel Xeon).", "r²SCAN single point with electric field gradients on a coarser k-mesh as a check (10 atoms, 784 k-points): 31 s on 4 vCPUs (Intel Xeon).", "r²SCAN single point (10 atoms, 384 k-points): 36 s on 4 vCPUs (AMD EPYC).", "Together these used 15 vCPU-minutes."]}}